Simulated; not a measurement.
{"step": "TaNCl* → TaN* + Cl*", "face": "ε-TaN(10-11)", "about": "Part of a network of reactions for the thermal atomic layer deposition of TaN on itself. The slab was cut from the crystal at rev-vdW-DF2's lattice (a = 5.210, c = 2.913 Å), and is 9.2 Å thick, with its lowest 58% of atoms held and N outermost. In rev-vdW-DF2 it had the lowest surface energy of 12 endings with the film's own formula, of 4 low-index faces that aren't polar, each in its smallest cell. In rev-vdW-DF2's tests of this slab with Cl, CO and an adatom, a finer k-mesh than the energies' moved an energy of adsorption by up to 0.02 eV (0.7%), a wider cell (where the site was the same) by 0.006 eV (0.3%), and more held layers by 0.03 eV (1.1%), where the percentages are of those energies' mean size. Vibrations are taken on a rigid slab, so by the reduced mass the stretch of a bond to one of its N, other than H's, can be a quarter or more too low. The film is taken to be this form of the crystal, though it may grow in another, or be amorphous.", "method": "Plane-wave PAW DFT in our DFT code. rev-vdW-DF2 made the structures and vibrations, from starts that learned potentials proposed, and r²SCAN+rVV10, optB88-vdW and RPBE are single points on those structures. optB88-vdW is close kin to rev-vdW-DF2, so their agreement shows little, and RPBE has no dispersion, so it binds large fragments too weakly. A star marks what is adsorbed. Each fragment is alone in its cell on a clean face, where a film that grows is crowded and rough. Energies are electronic, with no zero-point energy unless they say so. The slab is Ta48N48, with its lowest 56 atoms held, in a cell of 1.12 nm² by 25 Å, with a dipole correction. Its k-mesh is 2×2 shifted for structures and 3×3 shifted for energies, which are extrapolated from a Gaussian smearing of 0.2 eV. Each energy had a search for lower electronic states. rev-vdW-DF2's also tested for a magnet, and the other methods have spin only where it found one. Wavenumbers are with the slab held still, so by the reduced mass the stretch of a bond to one of its atoms is too low, by up to about half where that atom is much the lighter. Reactants and products are each at their lowest found, and apart, from runs that aren't among those timed here. Atoms count as bonded within 1.22 times the sum of their covalent radii plus 0.1 Å, and hollows of different stacking aren't told apart.", "search": "The learned potential PET-MAD began 18 scans and 40 guesses with the bonds half made, and refined the lowest, which it also tried at 24 other places. Another learned potential climbed from 32 copies of the lowest tops. DFT tried 4 of the lowest paths, and a lower one may exist. Moves between sites and conformers are taken to be faster than the step. One calculator jumped between all these structures, which is the likely cause of any warning on its trajectory's energy.", "known_errors": ["Against 15 barriers of small molecules on Ru, Rh, Ir and NiAl, derived from measurements (three are those of functionals that match molecular beams, one of them RPBE), the mean absolute error was 0.41 eV (46% of the mean size) in rev-vdW-DF2, 0.50 (55%) in r²SCAN+rVV10, 0.35 (39%) in optB88-vdW and 0.16 (18%) in RPBE. On average rev-vdW-DF2 put the 7 from the gas 0.56 eV (77%) too low, the 5 splittings on the surface 0.29 eV (31%) too low and the 3 recombinations 0.28 eV (22%) too high. In rev-vdW-DF2, 29 differences between them of over 0.2 eV (0.87 on average) were 58% off, and 86% had the right sign. So rev-vdW-DF2 missed our pass mark (0.2 eV and 25%, with differences under 50% off and 85% right in sign). RPBE met it. Trends between faces are barely tested. No measured case had a halogen, a precursor or a large ligand, or was on Mo or a silicide.", "In all 26 whole reactions that were checked against tabulated enthalpies (of metal halides, carbonyls and RuO₄), all four methods put the way from the gaseous precursor to the film too far uphill, by a mean 1.6 to 1.9 eV a molecule (47% to 57% of the mean size). Their spread doesn't show this error, and how it's shared among the steps is unknown.", "A random 162 steps were searched again on PET-MAD alone, about three times as hard and from another seed. In rev-vdW-DF2 its top was over 0.1 eV lower (about 14% of a typical barrier) in 24, and that much higher in 11. Only 10 of the lower ones were converged saddles that lead to the products, and those were at most 0.5 eV lower.", "As a test of the program alone, VASP made r²SCAN+rVV10 single points on the same structures for 1099 steps of smaller fragments without spin. Its barriers differed from our DFT code's by a mean 0.004 eV (0.6% of their mean size), and by at most 0.03."], "outcome": "The top is a saddle that was converged on DFT's forces, with a negative curvature along its mode. DFT relaxations from its two sides gave the structures before and after it. Those could stop at 0.05 eV/Å, so either may be a shelf and no true minimum.", "top_above_the_reactants_eV": {"rev-vdW-DF2": 0.54, "r²SCAN+rVV10": 0.54, "optB88-vdW": 0.46, "RPBE": 0.61, "range": "0.15 eV, 28% of their mean size (0.08 eV without RPBE)"}, "reaction_energy_eV": {"rev-vdW-DF2": 0.15, "r²SCAN+rVV10": 0.17, "optB88-vdW": 0.07, "RPBE": 0.31, "range": "0.24 eV, 137% of their mean size (0.10 eV without RPBE)", "signs": "agree"}, "rates": {"about": "By transition-state theory, at kT/h over the highest in free energy of the top and the two sides, with no tunnelling, diffusion or count of equivalent paths. Where two fragments meet, a constant is per site, and is to be multiplied by both coverages. The adsorbate's atoms vibrate harmonically on a rigid slab, with imaginary modes and those under 50 cm⁻¹ raised to that, which understates the entropy of what is loosely bound.", "°C": [200, 300, 400], "forward": {"rev-vdW-DF2_zero_point_change_to_the_top_eV": -0.01, "rev-vdW-DF2_prefactor_over_the_top_at_300_°C_per_s": "1.7e+12", "log10_rate_constant_per_s": {"rev-vdW-DF2": [6.5, 7.5, 8.2], "r²SCAN+rVV10": [6.5, 7.5, 8.2], "optB88-vdW": [7.4, 8.3, 8.9], "RPBE": [5.7, 6.9, 7.7], "range": [1.7, 1.4, 1.2], "range_without_RPBE": [0.9, 0.8, 0.7]}}, "backward": {"rev-vdW-DF2_zero_point_change_to_the_top_eV": -0.01, "rev-vdW-DF2_prefactor_over_the_top_at_300_°C_per_s": "3.3e+12", "log10_rate_constant_per_s": {"rev-vdW-DF2": [8.5, 9.2, 9.7], "r²SCAN+rVV10": [8.7, 9.4, 9.8], "optB88-vdW": [8.5, 9.2, 9.7], "RPBE": [9.3, 9.9, 10.3], "range": [0.8, 0.7, 0.6], "range_without_RPBE": [0.2, 0.2, 0.1]}}}, "in_rev-vdW-DF2": {"apart": {"TaNCl*": "Ta to 2 N and 4 Ta; N to 2 Ta", "TaN*": "Ta to 1 N and 4 Ta; N to 2 Ta", "Cl*": "Cl to 2 Ta"}, "along_the_path": {"before": {"eV_against_the_top_on_the_structures_mesh": -0.25, "parting_Ta1–Cl2_Å": 2.53, "bonded": "Ta to 1 N and 4 Ta; Cl to 1 Ta; N to 2 Ta"}, "top": {"eV_against_the_top_on_the_structures_mesh": 0.0, "parting_Ta1–Cl2_Å": 3.21, "bonded": "Ta to 1 N and 4 Ta; Cl to 1 Ta; N to 2 Ta"}, "after": {"eV_against_the_top_on_the_structures_mesh": -0.44, "parting_Ta1–Cl2_Å": 4.09, "bonded": "Ta to 1 N and 4 Ta; Cl to 2 Ta; N to 2 Ta"}}, "at_the_top": {"bonds_to_the_slab_Å": {"Ta1–N(s)": [2.13], "Ta1–Ta(s)": [2.68, 2.78, 3.12, 3.16], "Cl2–Ta(s)": [2.44], "N3–Ta(s)": [2.07, 2.2]}, "own_bonds_Å": {"Ta1–N3": 1.89}, "bader_charge_e": -1.09, "bader_charges_e": {"Ta1": 1.02, "Cl2": -0.66, "N3": -1.45}, "work_function_eV": {"clean": 4.28, "with_it": 4.32}, "d_band_centre_of_the_bonded_atoms_when_clean_eV": 0.9, "largest_move_of_a_slab_atom_Å": 0.25, "wavenumbers_cm-1": "93i 72 104 128 168 273 324 505 728", "structure_Å": "Ta1 0.00 0.00 1.17; Cl2 -0.78 -3.04 1.83; N3 -1.31 1.33 0.84; Ta(s) 0.98 0.25 -1.31; Ta(s) -2.48 0.29 -0.71; Ta(s) -0.46 -2.22 -0.45; Ta(s) -0.41 2.69 -0.43; N(s) 1.35 -1.29 0.13"}}, "run_times": ["a search for a fragment's poses with the learned potential PET-MAD (99 atoms): 503 s on 16 vCPUs (AMD EPYC).", "a search for a step's saddles with the learned potential PET-MAD (99 atoms): 950 s on 16 vCPUs (Intel Xeon).", "rev-vdW-DF2 search for a saddle and its ends in our DFT code, with the learned potential PET-MAD choosing the steps, 2 runs (99 atoms): 635 to 1,226 s each on 16 vCPUs (AMD EPYC, Intel Xeon).", "rev-vdW-DF2 relaxation of a slab in our DFT code (96 atoms): 72 s on 16 vCPUs (AMD EPYC).", "rev-vdW-DF2 single point on a slab in our DFT code, with a search for lower electronic states, 3 runs (96 to 99 atoms): 51 to 1,432 s each on 16 vCPUs (Intel Xeon).", "r²SCAN+rVV10 single point on a slab in our DFT code, with a search for lower electronic states, 2 runs (96 to 99 atoms): 232 to 514 s each on 16 vCPUs (AMD EPYC, Intel Xeon).", "optB88-vdW single point on a slab in our DFT code, with a search for lower electronic states, 2 runs (96 to 99 atoms): 78 to 90 s each on 16 vCPUs (AMD EPYC).", "RPBE single point on a slab in our DFT code, with a search for lower electronic states, 2 runs (96 to 99 atoms): 83 to 153 s each on 16 vCPUs (AMD EPYC, Intel Xeon).", "searches for saddles and their ends with a learned potential, and not DFT (99 atoms): 26 s on one shared H100.", "rev-vdW-DF2 force constants of an adsorbate by finite differences in our DFT code (99 atoms): 655 s on 16 vCPUs (Intel Xeon)."]}